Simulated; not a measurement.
{"formula": "NbO(AsO4)", "space_group": "P4/n", "property": "point defect", "of": {"defect": "Nb on As's site"}, "method": {"name": "DD-RSH-CAM supercell at one k-point, with the atoms held where r²SCAN left them after a search in PBEsol, and corrected for its size", "program": "VASP 6.6.1, with our DFT code for the band gap and the permittivities, and pydefect 0.10.1 for the correction"}, "notes": ["Charges from +4 to −2 were calculated, in a supercell of 84 atoms whose images lie 10.1 Å apart. There, at one mean-value k-point, away from Γ, VASP relaxed 24 defect structures with PBEsol, and then, with r²SCAN, the best at each charge that the defect held. A relaxation stops, often at its first step in the second functional, once it is predicted to gain under 4 meV more in the first or 8 meV in the second, and that gain is counted. One that runs out of steps may have up to 50 meV left. The size correction (after Kumagai and Oba) uses a static permittivity of 7.8 to 16.2 by axis.", "VASP then ran DD-RSH-CAM on four of the defect's structures and on the perfect cell, with the atoms held. Those are the states that were stable in r²SCAN or might become so, with any other spin that lay lowest in PBEsol but that neither of the two could hold, and the hybrid hasn't tested any other charge. The valence-band top is the perfect cell's highest level, moved by r²SCAN's step from its k-point to the true top, and the gap of 6.3 eV is DD-RSH-CAM's by our DFT code. DD-RSH-CAM's share of exact exchange falls from 100% at short range to 25% at long range, which is the inverse of the crystal's electronic permittivity, and is half way between at 0.3 Å. Where a band edge is made of d levels whose shell isn't full, DD-RSH-CAM's gap can be far too wide: by 1 to 3 eV in the monoxides from MnO to NiO (Liu et al., 2020, J. Phys.: Condens. Matter 32, 015502). In our tests it is 0.7 eV too wide in TiO₂, whose shell is empty, and in LiCoO₂, whose cobalt has no moment, it is 6.5 eV where HSE06 gives 4.2.", "Where Nb has a partly filled d or f shell, its levels are less sure, since its structures and spins come from semilocal functionals, and a hybrid too can misplace such a shell.", "An electron that might trap itself beside it wasn't sought. Only the nearest neighbours are listed, so longer bonds may be left out.", "The remaining notes are on the crystal's structure and ground state.", "In a wide-gap oxide of Ti, V, Nb, Ta, Mo or W, the gap in r²SCAN is typically 0 to 15% below the measured edge of absorption, by our tests."], "caution": "Some of these results are doubtful; see the notes after them.", "values": {"host_band_gap_eV": 6.33, "stable_charges": null, "transition_levels": [{"charges": "+3/0", "above_valence_band_eV": null, "below_conduction_band_eV": null}]}, "structure": {"origin_choice": 2, "cell": {"a": 6.569, "c": 4.083}, "sites": [["Nb", "2c", 0.25, 0.25, 0.2932], ["As", "2a", 0.25, 0.75, 0], ["O", "2c", 0.25, 0.25, 0.7257], ["O", "8g", 0.0464, 0.6974, 0.7675]], "relaxed_in": "r²SCAN", "starting_structure": "a calculated one, made by putting other elements into a structure from the Materials Project or the Crystallography Open Database and relaxing it with the learned potential PET-OMat"}, "ground_state": {"method": "r²SCAN", "program": "our DFT code", "energy_above_hull_meV_per_atom": 0, "magnetic_order": "none"}, "notes_on_the_results": {"notes": ["The study in r²SCAN has these doubts. The closed shell at a charge of +2 came out unstable beside a stable open one, from whose structure it wasn't started. So a lower form or spin of it may have been missed, and its energy and levels aren't settled. The hybrid ran only on its structures, so a level beside a charge of +2 isn't settled here either.", "As the Fermi level rises through the gap, the defect's charge seems to go from +3 to 0. (+3/0) isn't settled, and came out 2.13 eV above the valence-band top and 4.20 eV below the conduction-band bottom. It takes more than one electron at once (negative U), and there the charge +2 lies 0.35 eV higher and +1 lies 0.13 eV higher. No negative state was found to be stable in the gap.", "Counting from the valence-band top, the study from r²SCAN's energies, in HSE06's gap of 4.8 eV, has (+3/0) at 1.11 eV. That puts (+3/0) 3.73 eV below HSE06's conduction-band bottom. Not all of that study's levels are settled.", "At a charge of 0, it has 4 O at 1.85 Å, where As had 4 O at 1.68 Å. At a charge of +3, with one unpaired electron and 68% of the atoms' spin on one O, it has 4 O at 1.82 to 2.14 Å, where As had 4 O at 1.68 Å (of which 1 O is now 2.24 Å away), and lies 1.4 Å off the site, and one O atom has moved 1.3 Å off its site, and two O have formed a bond of 1.34 Å.", "At a charge of +1, DD-RSH-CAM leaves a force of 2.5 eV/Å, net of any in the perfect cell, on an atom of a localised state that misses being stable by 0.13 eV, so that state might gain up to some tenths of an eV by relaxing."], "on_the_method": {"known_error": "This sort of defect wasn't checked systematically, but donors' levels deeper than 0.1 eV were 0.4 eV from measured ones on average, and anion vacancies' 0.2 eV."}}, "run_times": {"this_property": ["Our DFT code, r²SCAN DFPT permittivity and Born charges with their ground state (14 atoms, 48 k-points, further k-points of its own for the field's response): 22 s on 4 vCPUs (AMD EPYC 9R45).", "Our DFT code, RPA@r²SCAN dielectric matrix at one q-point with its ground state (14 atoms, 2 k-points, 735 empty bands, 150 eV screening cutoff): 11 s on 16 vCPUs (AMD EPYC).", "Our DFT code, DD-RSH-CAM single point (14 atoms, 45 k-points): 21 s on 16 vCPUs (AMD EPYC).", "Our DFT code, DD-RSH-CAM's screened stand-in single point with band energies (14 atoms, 45 k-points, bands at 2 k-points): 46 s on 16 vCPUs (Intel Xeon).", "Our DFT code, r²SCAN single point (14 atoms, 48 k-points): 6 s on 4 vCPUs (AMD EPYC).", "Our DFT code, HSE06 single point with band energies (14 atoms, 45 k-points, bands at 2 k-points): 24 s on 16 vCPUs (Intel Xeon).", "Our DFT code, r²SCAN single point with band energies (14 atoms, 128 k-points, bands at 4 k-points): 11 s on 4 vCPUs (Intel Xeon).", "Our DFT code, r²SCAN DFPT Γ-point phonons, permittivity and Born charges with their ground state (14 atoms, 48 k-points, further k-points of its own for the field's response): 87 s on 4 vCPUs (AMD EPYC).", "pydefect, finite-size charge corrections, 29 runs: 2 to 4 s each on 4 vCPUs, summing to 70 s.", "Its runs, timed or not, include those on the perfect crystal, and the semilocal search for the defect's structures."]}}